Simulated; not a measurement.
{"formula": "TiVFe4", "space_group": "F-43m", "property": "orbital make-up of the electronic states", "method": {"name": "r²SCAN, with Löwdin's projections of the states", "program": "our DFT code", "known_error": "In our tests on 61 crystals, our DFT code and VASP agreed within 0.05 eV on a centre and 1 point on a share nine times in ten, but another choice of orbitals often changes a share by 10 to 60% of itself, and typically moves a centre by 0.1 eV, or by 0.3 for an early metal's d and 0.7 for a metal's p."}, "notes": ["Our DFT code projects the states on free atoms' orbitals, made orthogonal by Löwdin's method, and our own script averages over energy, so counts and shares are approximate.", "A shell's centre is the mean energy of the middle 80% of its filled states, over all its element's atoms, and its marks are the means around their 10% and 90% points. Its count includes its share of the bonds, so a formally empty shell has one too.", "Energies are from the Fermi level, and states are counted down to −12 eV, or −17 for Ti 3d and V 3d. A shell may have gaps between its marks, so its centre is a mean and needn't be a level. Weight in a distant band can pull a mark far out, and the centre too.", "Densities of states are of both spins, and are converged to about 5%, except beside narrow peaks and in dips. Those at the Fermi level are averaged over about 0.1 eV, so beside a steep edge they take in its tail.", "The rest of the states lies in shells that aren't named, such as most elements' outer s, or in no orbital, as between the atoms. Most metals' empty p shells aren't projected on, so their neighbours' counts and shares take in part of that weight.", "The remaining notes are on the crystal's structure and ground state.", "r²SCAN puts the magnetic metals Cr, Fe and Co too low in energy beside many of their compounds, so one that has been made can seem unstable, most of all where that element is among its competing phases.", "r²SCAN can give a metal moments that are too large, or that the real one lacks, and can choose the wrong order."], "values": {"filled_shells": {"Ti 3d": {"electrons_per_atom": 2.9, "centre_eV": -2.12, "lower_mark_eV": -4.3, "upper_mark_eV": -0.4}, "V 3d": {"electrons_per_atom": 3.8, "centre_eV": -2.18, "lower_mark_eV": -4.0, "upper_mark_eV": -0.4}, "Fe 3d": {"electrons_per_atom": 6.8, "centre_eV": -2.7, "lower_mark_eV": -4.5, "upper_mark_eV": -1.0}}, "states_at_the_fermi_level_per_eV_per_atom": 1.18, "mean_states_per_eV_per_atom_in_ranges_from_the_fermi_level": {"−1.5 to 0 eV": 0.86, "−0.3 to 0 eV": 0.92, "0 to 0.3 eV": 1.03, "0 to 1.5 eV": 1.22}, "shares_at_the_fermi_level_percent": {"Fe 3d": 43, "V 3d": 23, "Ti 3d": 20, "the rest": 13}, "states_at_the_fermi_level_per_eV_per_atom_of_its_element": {"Ti 3d": 1.43, "V 3d": 1.65, "Fe 3d": 0.77}}, "structure": {"cell": {"a": 6.774}, "sites": [["Ti", "4a", 0, 0, 0], ["V", "4c", 0.25, 0.25, 0.25], ["Fe", "16e", 0.6248, 0.6248, 0.6248]], "relaxed_in": "r²SCAN", "starting_structure": "a calculated one from the Alexandria database"}, "ground_state": {"method": "r²SCAN", "program": "our DFT code", "energy_above_hull_meV_per_atom": 91, "magnetic_order": "ferrimagnetic"}, "notes_on_the_results": {"notes": ["Within 1.5 eV of the Fermi level the density of states, per eV and atom and averaged over about 0.1 eV, is highest (2.03) at the lower end of that range. Within 1.5 eV of the Fermi level it is lowest (0.47) at −0.95 eV."]}, "run_times": {"this_property": ["Our DFT code, r²SCAN single point with density of states (6 atoms, 9×9×9 k-mesh, 17×17×17 k-mesh for the density of states, spin-polarised): 74 s on 4 vCPUs (AMD EPYC)."]}}